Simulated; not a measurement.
{"formula": "Zr6NiBi2", "space_group": "P-62m", "property": "relaxed structure and formation energy", "method": {"name": "r²SCAN", "program": "dft", "known_error": "On compounds other than oxides and halides in our tests, it missed measured formation enthalpies by 0.06 eV per atom and volumes by 1.6% on average. Its competing phases and elements may have used any of our builds. Put on one zero, their energies agreed within 0.13 meV per atom in nine of ten, but about one magnetic run in fifty ended in another state."}, "notes": ["A learned potential took the relaxation's first steps, and DFT finished it. No distortion of lower symmetry was looked for, except any that an order of spins or orbitals brings, so the crystal may be unstable against one.", "The values with spin–orbit coupling rest on a further run, with no atom moved. All the others leave it out. In our tests on four compounds of Pb, formation energies lay 0.12 eV per atom below measured enthalpies on average without the coupling, and 0.03 below with it.", "The hull is built from a list of measured and predicted phases of these elements, in the same method. Most of those were relaxed by a learned potential and then loosely by DFT, which in a few left the potential's cell as it was.", "In our tests the cohesive energies of 22 transition metals missed by 0.4 eV per atom on average, and a compound carries its elements' errors in proportion.", "Without spin–orbit coupling, which lowers free atoms of Tl, Pb, Bi and Po, the cohesive energy is too high.", "The states at the Fermi level are averaged over about 0.1 eV.", "A label such as Zr1 counts that element's sites, in the structure's order.", "The formation energy is relative to ω-Zr (lower in r²SCAN than its usual form), ferromagnetic fcc Ni and rhombohedral Bi.", "Our list of phases has no other structure of this formula, so none was compared.", "The relaxed crystal is itself among the listed phases, one from the Materials Project."], "values": {"formation_energy_eV_per_atom": -0.439, "energy_above_hull_meV_per_atom": 0, "cohesive_energy_eV_per_atom": 5.26, "band_gap_eV": 0.0, "states_at_fermi_level_per_eV_per_atom": 0.72, "unenhanced_sommerfeld_coefficient_mJ_per_K2_per_mol_of_atoms": 1.71, "density_g_per_cm3": 8.53, "volume_Å3_per_atom": 22.16, "magnetic_order": "none", "formation_energy_with_spin_orbit_eV_per_atom": -0.418, "band_gap_with_spin_orbit_eV": 0.0, "states_at_fermi_level_with_spin_orbit_per_eV_per_atom": 0.73, "dimensions_of_bonding": 3, "is_polar": false, "nearest_neighbours_Å": {"Zr–Ni": 2.62, "Zr–Bi": 3.05}, "neighbours": {"Zr1": "4 Bi at 3.05 Å, 1 Ni at 3.11 Å and 8 Zr (4 at 3.29, 2 at 3.45 and 2 at 3.72 Å)", "Zr2": "2 Ni at 2.62 Å (90° apart), 2 Bi at 3.08 Å and 10 Zr at 3.21 to 3.72 Å", "Ni": "9 Zr (6 at 2.62 and 3 at 3.11 Å)", "Bi": "9 Zr (6 at 3.05 and 3 at 3.08 Å)"}, "shortest_distances_of_other_pairs_Å": {"Ni–Ni": 3.72, "Bi–Bi": 3.72}, "lowest_mixture_of_other_formulas": [{"formula": "Zr3Bi", "space_group": "I-4", "share_of_atoms": 0.444, "formation_energy_eV_per_atom": -0.324, "structure_is_from": "the Materials Project"}, {"formula": "Zr2Bi", "space_group": "I4/mmm", "share_of_atoms": 0.333, "formation_energy_eV_per_atom": -0.416, "structure_is_by_analogy": true}, {"formula": "ZrNi", "space_group": "Cmcm", "share_of_atoms": 0.222, "formation_energy_eV_per_atom": -0.456, "structure_is_from": "the Materials Project"}], "energy_above_that_mixture_meV_per_atom": -55}, "structure": {"cell": {"a": 7.87, "c": 3.718}, "sites": [["Zr", "3f", 0.3957, 0, 0], ["Zr", "3g", 0.7646, 0, 0.5], ["Ni", "1a", 0, 0, 0], ["Bi", "2d", "1/3", "2/3", 0.5]], "relaxed_in": "r²SCAN", "before_relaxation": {"source": "a calculated one from the Materials Project", "space_group": "P-62m", "cell": {"a": 7.893, "c": 3.702}, "sites": [["Zr", "3f", 0.3943, 0, 0], ["Zr", "3g", 0.7638, 0, 0.5], ["Ni", "1a", 0, 0, 0], ["Bi", "2d", "1/3", "2/3", 0.5]]}}, "notes_on_the_results": {"notes": ["No lower state came from starting with parallel spins."]}, "run_times": {"relaxation_and_ground_state": ["The learned potential PET-OMat, first guess at the structure, which DFT may not use (9 atoms): 8 s on 4 vCPUs (Intel Xeon).", "r²SCAN single point, 5 runs (9 atoms): from 7 s (250 k-points, light settings) to 28 s (250 k-points, spin-polarised, light settings) on 4 vCPUs, summing to 95 s.", "r²SCAN relaxation (9 atoms, 250 k-points, 5 steps): 25 s on 4 vCPUs (AMD EPYC 9R14).", "r²SCAN single point with band energies (9 atoms, 275 k-points, bands at 132 k-points): 69 s on 4 vCPUs (Intel Xeon Platinum 8259CL).", "r²SCAN single point with density of states (9 atoms, 128 k-points, 1,024-point k-mesh for the density of states): 27 s on 4 vCPUs (Intel Xeon Platinum 8259CL).", "r²SCAN+SOC single point with density of states (9 atoms, 128 k-points, 1,024-point k-mesh for the density of states): 2.0 min on 4 vCPUs (Intel Xeon 6975P-C).", "Together these used 23 vCPU-minutes."]}}